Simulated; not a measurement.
{"formula": "La6FeBi2", "space_group": "Fm-3m", "property": "relaxed structure and formation energy", "method": {"name": "r²SCAN+rVV10", "program": "dft"}, "notes": ["A learned potential took the relaxation's first steps, and DFT finished it. No distortion of lower symmetry was looked for, except any that an order of spins or orbitals brings, so the crystal may be unstable against one.", "The values with spin–orbit coupling rest on a further run, with no atom moved. All the others leave it out. In our tests on four compounds of Pb, formation energies lay 0.12 eV per atom below measured enthalpies on average without the coupling, and 0.03 below with it.", "The hull is built from a list of measured and predicted phases of these elements, in the same method. Most of those were relaxed by a learned potential and then loosely by DFT, which in a few left the potential's cell as it was.", "In our tests the cohesive energies of 22 transition metals missed by 0.4 eV per atom on average, and a compound carries its elements' errors in proportion.", "Without spin–orbit coupling, which lowers free atoms of Tl, Pb, Bi and Po, the cohesive energy is too high.", "The states at the Fermi level are averaged over about 0.1 eV.", "The formation energy is relative to double hcp La, ferromagnetic bcc Fe and rhombohedral Bi.", "r²SCAN puts the magnetic metals Cr, Fe and Co too low in energy beside many of their compounds, so one that has been made can seem unstable, most of all where that element is among its competing phases. In our tests, the formation energies of CoSb, Co₂P, Zr₂Co, HfCo₂, FeGe, FeSi and Cr₃Si lay about 0.1 to 0.2 eV per atom above measured ones, but those of Pt's alloys with Cr or Fe (CrPt₃, FePt, FePt₃ and Fe₃Pt) lay about as far below."], "values": {"formation_energy_eV_per_atom": -0.526, "energy_above_hull_meV_per_atom": 94, "cohesive_energy_eV_per_atom": 4.46, "band_gap_eV": 0.0, "states_at_fermi_level_per_eV_per_atom": 0.59, "unenhanced_sommerfeld_coefficient_mJ_per_K2_per_mol_of_atoms": 1.39, "density_g_per_cm3": 7.88, "volume_Å3_per_atom": 30.62, "magnetic_order": "none", "formation_energy_with_spin_orbit_eV_per_atom": -0.506, "band_gap_with_spin_orbit_eV": 0.0, "states_at_fermi_level_with_spin_orbit_per_eV_per_atom": 0.59, "dimensions_of_bonding": 3, "is_polar": false, "nearest_neighbours_Å": {"La–Fe": 2.6, "La–Bi": 3.65}, "neighbours": {"La": "1 Fe at 2.60 Å, 8 La (4 at 3.63 and 4 at 3.68 Å) and 4 Bi at 3.65 Å", "Fe": "6 La at 2.60 Å [octahedron]", "Bi": "12 La at 3.65 Å [cuboctahedron]"}, "lowest_mixture_of_other_formulas": [{"formula": "La2Bi", "space_group": "I4/mmm", "share_of_atoms": 0.667, "formation_energy_eV_per_atom": -0.93, "structure_is_from": "the Materials Project"}, {"formula": "La", "share_of_atoms": 0.222}, {"formula": "Fe", "share_of_atoms": 0.111}], "energy_above_that_mixture_meV_per_atom": 94}, "structure": {"cell": {"a": 10.33}, "sites": [["La", "24e", 0.2516, 0, 0], ["Fe", "4a", 0, 0, 0], ["Bi", "8c", 0.25, 0.25, 0.25]], "relaxed_in": "r²SCAN+rVV10", "before_relaxation": {"source": "a calculated one from the Alexandria database", "space_group": "Fm-3m", "cell": {"a": 10.423}, "sites": [["La", "24e", 0.2517, 0, 0], ["Fe", "4a", 0, 0, 0], ["Bi", "8c", 0.25, 0.25, 0.25]]}}, "notes_on_the_results": {"notes": ["Another structure of this formula, one built by analogy in space group Amm2, lies 10 meV per atom below the crystal. That structure has a formation energy of −0.536 eV per atom and 32.6 Å³ per atom, and is listed with 9 atoms in its primitive cell. On its own mesh of k-points, that structure's gap is zero in r²SCAN+rVV10 (a full calculation may find another magnetic order, and a gap that differs by about 1 eV).", "No lower state came from starting with parallel or opposed spins. The first, coarse run had moments, which died in the relaxation."], "on_the_method": {"known_error": "On compounds with a large volume per atom in our tests, it missed measured formation enthalpies by 0.06 eV per atom and volumes by 1.7% on average. Its competing phases and elements may have used any of our builds. Put on one zero, their energies agreed within 0.13 meV per atom in nine of ten, but about one magnetic run in fifty ended in another state."}}, "run_times": {"relaxation_and_ground_state": ["The learned potential PET-OMat, first guess at the structure, which DFT may not use (9 atoms): 9 s on 4 vCPUs (AMD EPYC).", "r²SCAN+rVV10 single point, 11 runs (9 atoms): from 8 s (3×3×3 k-mesh, spin-polarised) to 62 s (5×5×5 k-mesh, spin-polarised, light settings) on 4 vCPUs (AMD EPYC), summing to 3.7 min.", "r²SCAN+rVV10 single point, 8 runs (spin-polarised, light settings): from 10 s (9 atoms, 6×6×6 k-mesh) to 40 s (18 atoms, 108 k-points) on 16 vCPUs (AMD EPYC), summing to 2.5 min.", "r²SCAN+rVV10 relaxation, 2 runs (9 atoms, 5×5×5 k-mesh, spin-polarised, 5 steps): 13 to 15 s each on 16 vCPUs (AMD EPYC).", "r²SCAN+rVV10 single point with band energies (9 atoms, 6×6×6 k-mesh, bands at 47 k-points): 8 s on 16 vCPUs (AMD EPYC).", "r²SCAN+rVV10 single point with density of states (9 atoms, 4×4×4 k-mesh, 8×8×8 k-mesh for the density of states): 17 s on 4 vCPUs (AMD EPYC).", "r²SCAN+rVV10+SOC single point with density of states (9 atoms, 4×4×4 k-mesh, 8×8×8 k-mesh for the density of states): 17 s on 16 vCPUs (AMD EPYC).", "Together these used 71 vCPU-minutes."]}}